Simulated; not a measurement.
{"formula": "In3HfF7", "space_group": "Cm", "property": "point defect", "of": {"defect": "Hf vacancy"}, "method": {"name": "r²SCAN+rVV10 supercell at one k-point, searched from several starting structures in PBEsol, corrected for its size, and set against HSE06's band edges", "program": "VASP 6.6.1, with our DFT code for the band edges and the permittivity, and pydefect 0.10.1 for the correction"}, "notes": ["Charges from +2 to −4 were calculated, in a supercell of 55 atoms whose images lie 10.3 Å apart. There, at one mean-value k-point, away from Γ, VASP relaxed 22 defect structures with PBEsol, and then, with r²SCAN+rVV10, the best at each charge that the defect held. A relaxation stops, often at its first step in the second functional, once it is predicted to gain under 4 meV more in the first or 8 meV in the second, and that gain is counted. One that runs out of steps may have up to 50 meV left. The size correction (after Kumagai and Oba) uses a static permittivity taken as 16 to 32 by axis. In our DFT code's perturbation theory with r²SCAN a polar vibration is imaginary, at 56i cm⁻¹, so the crystal has no static permittivity of its own, and that vibration is taken as real and very soft.", "The remaining notes are on the crystal's structure and ground state.", "The gap of a halide in r²SCAN+rVV10 is typically 25 to 35% too narrow, by our tests."], "caution": "Some of these results are doubtful; see the notes after them.", "values": {"stable_charges": null, "transition_levels": null, "formation_energy_with_fermi_level_at_valence_band_top_eV": null, "formation_energy_with_fermi_level_in_mid_gap_eV": null}, "structure": {"cell": {"a": 8.211, "b": 8.027, "c": 6.977, "beta": 115.27}, "sites": [["In", "2a", 0, 0, 0], ["In", "4b", 0.0123, 0.2337, 0.542], ["Hf", "2a", 0.5327, 0, 0.0982], ["F", "2a", 0.0097, 0, 0.3316], ["F", "2a", 0.397, 0, 0.2818], ["F", "2a", 0.6874, 0, 0.9435], ["F", "4b", 0.1852, 0.3203, 0.301], ["F", "4b", 0.3748, 0.1794, 0.9224]], "relaxed_in": "r²SCAN+rVV10", "starting_structure": "a calculated one from the Alexandria database"}, "ground_state": {"method": "r²SCAN+rVV10", "program": "our DFT code", "energy_above_hull_meV_per_atom": 85, "magnetic_order": "none"}, "notes_on_the_results": {"notes": ["By its imaginary polar vibration the perfect crystal would distort at 0 K, and these numbers are for the undistorted form.", "The band edges are HSE06's, by our DFT code, 2.9 eV apart. Aligned by the mean electrostatic potential, HSE06's valence-band top lies 0.21 eV below r²SCAN+rVV10's, and its conduction-band bottom 0.32 eV above r²SCAN+rVV10's, whose gap is 2.39 eV with the supercell's settings. These values leave out spin–orbit coupling, which narrows the ground state's gap by 0.02 eV. Unless it is said below, a deep level stays put while those edges move, so its depth changes by that edge's shift.", "The defect's levels aren't settled, since at a charge of −2 and −4 the whole cell rearranged. Started from the same rearrangement, the perfect supercell falls by 0.35 eV in PBEsol, so at the search's rough settings the crystal itself isn't stable.", "These further numbers aren't settled. States at a charge of −2 and −4 aren't counted, since the whole cell rearranged. If they are counted, then by r²SCAN+rVV10's own states, at −2 and −4, (−2/−4) lies 0.98 eV below the conduction-band bottom. A rearranged cell's energy may include the 0.35 eV that the perfect supercell gains too. The formation energy in mid-gap is then 0.46 eV, under the conditions of growth that favour the defect most.", "The remaining notes are on the crystal's structure and ground state.", "The crystal's relaxation moved far from the starting structure."], "on_the_method": {"known_error": "This sort of defect wasn't checked systematically, but donors' levels deeper than 0.1 eV were 0.4 eV from measured ones on average, and anion vacancies' 0.6 eV; formation energies were 0.5 eV off for Schottky and Frenkel pairs, nearly all in halides, and a like calculation of neutral oxygen vacancies was 0.8 eV off."}}, "run_times": {"this_property": ["Our DFT code, r²SCAN single point, 2 runs (11 atoms): 18 s (45 k-points) and 49 s (192 k-points) on 4 vCPUs (Intel Xeon).", "Our DFT code, r²SCAN single point with band energies (11 atoms, 45 k-points, bands at 107 k-points): 10 s on 16 vCPUs (Intel Xeon).", "Our DFT code, r²SCAN single point with band energies, 3 runs (11 atoms): from 19 s (45 k-points, bands at 15 k-points) to 33 s (45 k-points, bands at 47 k-points) on 4 vCPUs (Intel Xeon), summing to 82 s.", "Our DFT code, HSE06 single point with band energies (11 atoms, 45 k-points, bands at 3 k-points): 63 s on 16 vCPUs (AMD EPYC).", "Our DFT code, r²SCAN DFPT Γ-point phonons, permittivity and Born charges with their ground state (11 atoms, 100 k-points, further k-points of its own for the field's response): 78 s on 16 vCPUs (Intel Xeon).", "pydefect, finite-size charge corrections, 29 runs: 1 to 4 s each on 4 vCPUs (AMD EPYC), summing to 81 s.", "Its runs, timed or not, include those on the perfect crystal, and any on an element, but not those behind its hull of competing phases."]}}